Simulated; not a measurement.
{"material": "Ag(001) on TaSi₂(0001) (C40 structure)", "family": "metal films on silicides and a germanide", "design": {"metal": "Ag(001)", "substrate": "TaSi2(0001)"}, "interface": "Ag(001) on TaSi₂(0001) (C40 structure)", "metal_structure": "fcc", "model": "A clean film on a clean face, at 0 K. It is strained to a common cell with at least six of its atoms to a layer, and never to a smaller one or a multiple of that, even where the two lattices match, so it usually meets the face at many different sites. The work of adhesion is the work to part them, or twice the metal's surface energy if that is less. The contact angle follows from it by the Young–Dupré equation.", "method": "r²SCAN+rVV10 with PAW at 450 eV, in the DFT code. The learned potential PET-MAD searched for the face's reconstruction and the film's placing, and DFT relaxed the lowest that it found, with the ceramic's lower half held and the film's outer layers rigid. There is no dipole correction. Each material's crystal and surface energy, and an insulator's band edges, were calculated once beforehand, and aren't among this design's timed runs.", "check_against_measurements": {"summary": "No measurement of wetting was found for these crystals, so the values are unchecked. On insulating oxides and halides, the same method's changes were 0.73 J/m² off, against 0.84 for predicting none.", "properties": {}}, "work_of_adhesion_J_per_m2": 2.3, "work_to_part_J_per_m2": 2.3, "work_to_part_before_sides_relax_J_per_m2": 2.45, "work_to_part_by_PET_MAD_J_per_m2": 1.95, "given_back_as_sides_relax_J_per_m2": {"film": 0.08, "ceramic": 0.07}, "contact_angle_degrees": 39, "metal_surface_energy_J_per_m2": 1.29, "ceramic_surface_energy_mean_of_both_faces_J_per_m2": 2.76, "first_layer_above_highest_ceramic_atom_angstrom": 2.28, "first_layer_to_nearest_ceramic_atom": {"Ag–Ta": {"least_angstrom": 2.76, "mean_angstrom": 3.03, "film_atoms": 12, "film_atoms_near_the_least": 6, "near_means_within_angstrom": 0.35}, "Ag–Si": {"least_angstrom": 2.51, "mean_angstrom": 2.71, "film_atoms": 12, "film_atoms_near_the_least": 10, "near_means_within_angstrom": 0.35}}, "in_the_top_angstrom_of_a_cell_of_the_bare_face": "2 Si and 1 Ta", "area_angstrom2": 98.4, "film_principal_strains": [0.0129, -0.0253], "angle_as_laid_between_film_shortest_in_plane_bond_and_face_shortest_repeat_degrees": 13.9, "k_mesh": [3, 2, 1], "crystals": ["TaSi₂ is indexed in P6422, with a = 4.767 Å, c = 6.556 Å, as DFT relaxed it. It started from the Crystallography Open Database's entry 1532207, which PET-MAD relaxed first."], "structure_relaxed_by_PET_MAD": {"cell_angstrom": [[-7.15, -4.128, 0.0], [2.383, -12.384, 0.0], [0.0, 0.0, 30.687]], "elements": ["Ta", "Ta", "Ta", "Ta", "Ta", "Si", "Si", "Si", "Si", "Si", "Si", "Si", "Si", "Si", "Si", "Ta", "Ta", "Ta", "Ta", "Ta", "Si", "Si", "Si", "Si", "Si", "Si", "Si", "Si", "Si", "Si", "Ta", "Ta", "Ta", "Ta", "Ta", "Si", "Si", "Si", "Si", "Si", "Si", "Si", "Si", "Si", "Si", "Ta", "Ta", "Ta", "Ta", "Ta", "Si", "Si", "Si", "Si", "Si", "Si", "Si", "Si", "Si", "Si", "Ta", "Ta", "Ta", "Ta", "Ta", "Si", "Si", "Si", "Si", "Si", "Si", "Si", "Si", "Si", "Si", "Ta", "Ta", "Ta", "Ta", "Ta", "Si", "Si", "Si", "Si", "Si", "Si", "Si", "Si", "Si", "Si", "Ag", "Ag", "Ag", "Ag", "Ag", "Ag", "Ag", "Ag", "Ag", "Ag", "Ag", "Ag", "Ag", "Ag", "Ag", "Ag", "Ag", "Ag", "Ag", "Ag", "Ag", "Ag", "Ag", "Ag", "Ag", "Ag", "Ag", "Ag", "Ag", "Ag", "Ag", "Ag", "Ag", "Ag", "Ag", "Ag", "Ag", "Ag", "Ag", "Ag", "Ag", "Ag", "Ag", "Ag", "Ag", "Ag", "Ag", "Ag"], "positions_angstrom": [[0.001, -12.383, 5.676], [-2.382, -8.255, 5.676], [-4.765, -12.383, 5.676], [0.001, -4.127, 5.676], [-4.765, -4.127, 5.676], [-2.362, -10.972, 5.501], [-4.745, -6.844, 5.501], [0.022, -6.844, 5.501], [-2.362, -2.716, 5.501], [-4.745, -15.1, 5.501], [-0.019, -9.668, 5.5], [-2.402, -5.54, 5.5], [-4.785, -9.668, 5.5], [-0.019, -1.412, 5.5], [-2.402, -13.796, 5.5], [-3.574, -10.32, 7.782], [-5.958, -6.192, 7.782], [-1.191, -6.192, 7.782], [-3.574, -2.064, 7.782], [1.192, -10.32, 7.782], [-1.122, -8.901, 7.76], [-3.506, -4.773, 7.76], [-5.889, -8.901, 7.76], [1.261, -13.029, 7.76], [-3.506, -13.029, 7.76], [-1.26, -11.739, 7.76], [-3.643, -7.611, 7.76], [1.124, -7.611, 7.76], [-1.26, -3.483, 7.76], [-6.026, -3.483, 7.76], [-1.192, -10.32, 9.962], [-3.575, -6.192, 9.962], [1.192, -6.192, 9.962], [-1.192, -2.064, 9.962], [-3.575, -14.448, 9.962], [1.249, -11.729, 9.962], [-1.134, -7.601, 9.962], [-3.518, -11.729, 9.962], [-5.901, -7.601, 9.962], [-3.518, -3.473, 9.962], [-3.632, -8.911, 9.962], [-6.015, -4.783, 9.962], [-1.249, -4.783, 9.962], [-1.249, -13.039, 9.962], [1.134, -8.911, 9.962], [-0.001, -12.387, 12.156], [-2.387, -8.258, 12.15], [-4.768, -12.386, 12.151], [-0.004, -4.129, 12.156], [-4.769, -4.13, 12.155], [-2.382, -11.07, 12.151], [-4.768, -6.94, 12.154], [-0.001, -6.939, 12.145], [-2.384, -2.812, 12.156], [-4.763, -15.2, 12.149], [-0.0, -9.576, 12.146], [-2.388, -5.444, 12.15], [-4.769, -9.572, 12.152], [-0.001, -1.319, 12.158], [-2.384, -13.703, 12.155], [-3.576, -10.322, 14.337], [-5.957, -6.193, 14.346], [-1.193, -6.193, 14.322], [-1.195, -14.45, 14.347], [1.191, -10.322, 14.322], [-1.121, -8.92, 14.312], [-3.513, -4.783, 14.327], [-5.893, -8.911, 14.326], [-1.124, -0.667, 14.338], [-3.516, -13.034, 14.324], [-1.26, -11.73, 14.326], [-3.636, -7.606, 14.326], [1.12, -7.591, 14.315], [-1.261, -3.461, 14.339], [-3.639, -15.858, 14.329], [-1.14, -10.345, 16.441], [-3.549, -6.218, 16.451], [-6.012, -10.298, 16.444], [-1.192, -2.066, 16.481], [-3.603, -14.423, 16.451], [1.225, -11.752, 16.538], [-1.175, -7.659, 16.528], [-3.692, -11.728, 16.55], [-5.986, -7.624, 16.545], [-3.615, -3.516, 16.55], [-3.454, -8.915, 16.55], [-5.917, -4.74, 16.552], [-1.223, -4.759, 16.54], [-1.154, -13.017, 16.548], [1.177, -8.853, 16.53], [-4.981, -20.278, 18.853], [-4.158, -17.593, 18.971], [-3.335, -14.878, 19.142], [-3.724, -26.574, 18.81], [-2.907, -23.774, 18.952], [-2.234, -20.91, 18.799], [-1.412, -18.178, 19.148], [-7.736, -19.592, 18.971], [-6.911, -16.904, 18.858], [-0.128, -24.524, 18.794], [-6.604, -25.788, 18.958], [-5.791, -22.987, 18.815], [-6.696, -21.335, 21.062], [-5.948, -18.592, 21.021], [-5.201, -15.846, 21.06], [-5.556, -27.524, 20.966], [-4.756, -24.782, 20.976], [-3.957, -22.043, 20.965], [-3.189, -19.326, 21.07], [-2.374, -16.527, 21.154], [-1.559, -13.73, 21.067], [-1.988, -25.456, 21.044], [-1.182, -22.72, 21.008], [-0.376, -19.982, 21.049], [-4.956, -20.312, 23.149], [-4.161, -17.56, 23.149], [-3.367, -14.808, 23.149], [-3.764, -26.504, 23.149], [-2.97, -23.752, 23.149], [-2.175, -21.0, 23.149], [-1.381, -18.248, 23.149], [-7.736, -19.624, 23.149], [-6.942, -16.872, 23.149], [-0.189, -24.44, 23.149], [-6.545, -25.816, 23.149], [-5.75, -23.064, 23.149], [-6.743, -21.344, 25.187], [-5.949, -18.592, 25.187], [-5.154, -15.84, 25.187], [-5.552, -27.536, 25.187], [-4.757, -24.784, 25.187], [-3.963, -22.032, 25.187], [-3.168, -19.28, 25.187], [-2.374, -16.528, 25.187], [-1.579, -13.776, 25.187], [-1.977, -25.472, 25.187], [-1.182, -22.72, 25.187], [-0.388, -19.968, 25.187]]}, "structure_relaxed_by_DFT": {"cell_angstrom": [[-7.15, -4.128, 0.0], [2.383, -12.384, 0.0], [0.0, 0.0, 30.687]], "elements": ["Ta", "Ta", "Ta", "Ta", "Ta", "Si", "Si", "Si", "Si", "Si", "Si", "Si", "Si", "Si", "Si", "Ta", "Ta", "Ta", "Ta", "Ta", "Si", "Si", "Si", "Si", "Si", "Si", "Si", "Si", "Si", "Si", "Ta", "Ta", "Ta", "Ta", "Ta", "Si", "Si", "Si", "Si", "Si", "Si", "Si", "Si", "Si", "Si", "Ta", "Ta", "Ta", "Ta", "Ta", "Si", "Si", "Si", "Si", "Si", "Si", "Si", "Si", "Si", "Si", "Ta", "Ta", "Ta", "Ta", "Ta", "Si", "Si", "Si", "Si", "Si", "Si", "Si", "Si", "Si", "Si", "Ta", "Ta", "Ta", "Ta", "Ta", "Si", "Si", "Si", "Si", "Si", "Si", "Si", "Si", "Si", "Si", "Ag", "Ag", "Ag", "Ag", "Ag", "Ag", "Ag", "Ag", "Ag", "Ag", "Ag", "Ag", "Ag", "Ag", "Ag", "Ag", "Ag", "Ag", "Ag", "Ag", "Ag", "Ag", "Ag", "Ag", "Ag", "Ag", "Ag", "Ag", "Ag", "Ag", "Ag", "Ag", "Ag", "Ag", "Ag", "Ag", "Ag", "Ag", "Ag", "Ag", "Ag", "Ag", "Ag", "Ag", "Ag", "Ag", "Ag", "Ag"], "positions_angstrom": [[0.001, -12.383, 5.676], [-2.382, -8.255, 5.676], [-4.765, -12.383, 5.676], [0.001, -4.127, 5.676], [-4.765, -4.127, 5.676], [-2.362, -10.972, 5.501], [-4.745, -6.844, 5.501], [0.022, -6.844, 5.501], [-2.362, -2.716, 5.501], [-4.745, -15.1, 5.501], [-0.019, -9.668, 5.5], [-2.402, -5.54, 5.5], [-4.785, -9.668, 5.5], [-0.019, -1.412, 5.5], [-2.402, -13.796, 5.5], [-3.574, -10.32, 7.782], [-5.958, -6.192, 7.782], [-1.191, -6.192, 7.782], [-3.574, -2.064, 7.782], [1.192, -10.32, 7.782], [-1.122, -8.901, 7.76], [-3.506, -4.773, 7.76], [-5.889, -8.901, 7.76], [1.261, -13.029, 7.76], [-3.506, -13.029, 7.76], [-1.26, -11.739, 7.76], [-3.643, -7.611, 7.76], [1.124, -7.611, 7.76], [-1.26, -3.483, 7.76], [-6.026, -3.483, 7.76], [-1.192, -10.32, 9.962], [-3.575, -6.192, 9.962], [1.192, -6.192, 9.962], [-1.192, -2.064, 9.962], [-3.575, -14.448, 9.962], [1.249, -11.729, 9.962], [-1.134, -7.601, 9.962], [-3.518, -11.729, 9.962], [-5.901, -7.601, 9.962], [-3.518, -3.473, 9.962], [-3.632, -8.911, 9.962], [-6.015, -4.783, 9.962], [-1.249, -4.783, 9.962], [-1.249, -13.039, 9.962], [1.134, -8.911, 9.962], [0.003, -12.385, 12.157], [-2.386, -8.255, 12.147], [-4.763, -12.387, 12.147], [-0.001, -4.129, 12.158], [-4.766, -4.129, 12.149], [-2.378, -11.065, 12.164], [-4.764, -6.936, 12.162], [0.01, -6.941, 12.146], [-2.377, -2.805, 12.17], [-4.752, -15.204, 12.147], [-0.009, -9.573, 12.145], [-2.397, -5.439, 12.147], [-4.771, -9.578, 12.164], [-0.005, -1.325, 12.17], [-2.384, -13.707, 12.162], [-3.574, -10.322, 14.379], [-5.945, -6.191, 14.379], [-1.199, -6.199, 14.304], [-1.203, -14.454, 14.379], [1.2, -10.318, 14.303], [-1.114, -8.926, 14.324], [-3.508, -4.79, 14.343], [-5.883, -8.908, 14.351], [-1.114, -0.659, 14.36], [-3.492, -13.016, 14.336], [-1.266, -11.738, 14.35], [-3.657, -7.63, 14.337], [1.114, -7.592, 14.324], [-1.269, -3.475, 14.36], [-3.641, -15.854, 14.342], [-1.042, -10.367, 16.459], [-3.517, -6.26, 16.43], [-6.108, -10.281, 16.462], [-1.188, -2.068, 16.506], [-3.637, -14.384, 16.43], [1.293, -11.735, 16.567], [-1.125, -7.638, 16.536], [-3.914, -11.739, 16.605], [-6.124, -7.634, 16.58], [-3.614, -3.562, 16.607], [-3.24, -8.907, 16.605], [-5.924, -4.698, 16.606], [-1.295, -4.783, 16.567], [-1.012, -13.011, 16.578], [1.123, -8.882, 16.535], [-5.022, -20.34, 18.857], [-4.179, -17.688, 18.951], [-3.342, -14.923, 19.117], [-3.734, -26.536, 18.811], [-2.849, -23.718, 18.933], [-2.267, -20.82, 18.665], [-1.406, -18.129, 19.124], [-7.72, -19.495, 18.955], [-6.884, -16.84, 18.862], [-0.108, -24.609, 18.656], [-6.677, -25.838, 18.934], [-5.785, -23.024, 18.815], [-6.708, -21.327, 20.998], [-5.95, -18.589, 20.972], [-5.193, -15.851, 20.994], [-5.566, -27.523, 20.898], [-4.759, -24.782, 20.897], [-3.954, -22.038, 20.9], [-3.177, -19.334, 21.002], [-2.376, -16.524, 21.099], [-1.576, -13.715, 21.0], [-1.977, -25.461, 20.962], [-1.185, -22.719, 20.956], [-0.391, -19.975, 20.968], [-4.958, -20.31, 23.035], [-4.164, -17.558, 23.035], [-3.369, -14.806, 23.035], [-3.767, -26.502, 23.035], [-2.972, -23.75, 23.035], [-2.178, -20.998, 23.035], [-1.383, -18.246, 23.035], [-7.739, -19.622, 23.035], [-6.944, -16.87, 23.035], [-0.192, -24.438, 23.035], [-6.547, -25.814, 23.035], [-5.753, -23.062, 23.035], [-6.746, -21.342, 25.072], [-5.951, -18.59, 25.072], [-5.157, -15.838, 25.072], [-5.554, -27.534, 25.072], [-4.76, -24.782, 25.072], [-3.965, -22.03, 25.072], [-3.171, -19.278, 25.072], [-2.376, -16.526, 25.072], [-1.582, -13.774, 25.072], [-1.979, -25.47, 25.072], [-1.185, -22.718, 25.072], [-0.39, -19.966, 25.072]]}, "run_times": ["search of a film's placings with PET-MAD (138 atoms): 92 s on 16 vCPUs (AMD EPYC).", "r²SCAN+rVV10 relaxation of a slab, 5 runs (48 to 138 atoms): 43 to 455 s each on 16 vCPUs (AMD EPYC, Intel Xeon)."]}